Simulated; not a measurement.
{"material": "amorphous SiO₂/largely crystalline HfO₂ with an oxide layer of 75% Sn and 25% Mo", "family": "dipole layers between amorphous silica and largely crystalline hafnia", "design": {"dopant": "Sn", "codopant": "Mo", "share": 25}, "added_cations_1e14_per_cm2": {"Mo": 1.81, "Sn": 5.44}, "method": "Learned potentials made this structure. NEP89 quenched the two films, and PET-MAD relaxed them, and then, with every mass set to 25 u, melted the middle of the stack at 5000 K, held it at 3200 K for 4.5 ps, cooled it to 1400 K in 9 ps and then to 100 K, and relaxed it. r²SCAN at 500 eV (PAW, Γ point, dipole correction) then relaxed it for up to 12 steps, towards 0.12 eV/Å. Atoms tagged 0 stayed where the potentials put them, and those tagged 2 moved as one body. The undoped stacks' and crystalline oxides' values were calculated beforehand in the DFT code, with the same PAW files. A threshold shift is the vacuum step of a blank, which is the same stack with a layer of HfO₂, less this stack's.", "check_against_measurements": "This method missed its check: for six elements, differences between mean shifts were 0.32 V off, where 0.25 was allowed and predicting no change gives 0.44. That supports a large change's direction, and not its size. The other quantities are unchecked. No measured shift was compared for Mo. No measured shift was compared for Sn.", "limits": "There is no silicon channel, gate metal or fixed charge, and the layer was put at the interface by hand. The potentials have no explicit long-range electrostatics. PET-MAD's energies favour large dipoles more than r²SCAN's do, so it probably exaggerates differences between layers. The slab's free faces can set its gap. The melt's height is fixed by an assumed volume for each oxide, which the added thickness mostly repeats.", "note": "This is one small glass. Its step scatters from glass to glass by 0.6 to 1.2 V, depending on the layer, so only the mean of many is a prediction. A state's shares are as the DFT code divides it among the atoms, and another division would give other shares.", "zero_of_the_shifts": "The blank only adds HfO₂ to HfO₂, which should shift nothing, yet its vacuum step lies 0.26 ± 0.05 V from that of the stack with no layer, for an unknown cause. So the zero of these shifts is unsure by about that much, and those from the blank were mostly more negative than the measured ones. This layer's mean shift is negative from the blank and positive from the stack with no layer, so the calculation doesn't show which way it moves a threshold.", "threshold_shift_of_all_cells_V": {"mean": -0.128, "standard_error": 0.074, "cells": 120, "mean_from_the_stack_with_no_layer": 0.146}, "r2SCAN": {"vacuum_step_hafnia_less_silica_eV": -1.25, "slab_gap_eV": 2.661, "highest_filled_state_shares": {"O": 0.96, "Si": 0.0, "Hf": 0.04, "Sn": 0.0, "Mo": 0.0}, "lowest_empty_state_shares": {"O": 0.45, "Si": 0.0, "Hf": 0.07, "Sn": 0.15, "Mo": 0.34}, "threshold_shift_V": -0.167, "largest_force_left_eV_per_angstrom": 0.065, "dopants": {"Mo": {"effective_coordination_number": 3.99, "oxygen_bond_angstrom": 1.787, "share_of_its_oxygens_on_Si": 0.22, "share_of_its_oxygens_on_Hf": 0.56}, "Sn": {"effective_coordination_number": 4.81, "oxygen_bond_angstrom": 2.025, "share_of_its_oxygens_on_Si": 0.36, "share_of_its_oxygens_on_Hf": 0.55}}, "Si_O_Si_bridges": 43, "oxygens_on_one_Si": 11, "O_O_bonds": 0}, "structure_from_the_learned_potentials": {"cell_angstrom": [10.5, 10.5, 30.0], "elements": "O O O O O O Si O O O O O Si Si O O Si O O Si O O Si Si O O O Si O Si Si O O O O O Si O O O Si O O Si Si Si O Si Si Si Si Si O O Si Si O O O O O Si O O Si O O O O O O O Hf O Hf Hf O Hf Hf Hf O Hf O O O O O O O Hf Hf O Hf Hf O O O O Hf O O O Hf O O O O Hf O O O O O Hf O O O Hf Hf Hf O Hf O O O Hf Hf O O O O O O O O O O Hf Hf O O O Hf O O O O Sn Mo Sn O O Sn Sn Sn O Sn O O O O O O O O O Mo O O O", "tags": "11011101000011110100001111110101011001101010001011111001111110011000000121112121222212212121211121221121211211122111211112222122112212222121112211111111111111111111111111", "positions_angstrom": [[9.799, 4.99, 11.732], [5.361, 2.125, 15.768], [5.738, 10.232, 6.41], [5.967, 6.116, 13.834], [8.998, 8.817, 14.033], [4.078, 0.579, 11.009], [6.43, 6.566, 7.638], [1.647, 3.926, 10.567], [1.25, 0.537, 7.523], [0.655, 1.933, 5.402], [3.642, 8.702, 6.848], [6.142, 5.999, 9.16], [4.692, 1.874, 11.758], [4.879, 6.402, 10.061], [10.042, 1.329, 9.206], [4.351, 10.348, 14.87], [0.728, 7.141, 8.039], [2.231, 1.692, 9.571], [9.621, 7.134, 5.492], [8.644, 1.46, 8.377], [10.139, 5.967, 7.796], [3.02, 0.403, 5.73], [3.031, 4.362, 11.277], [9.107, 1.343, 12.528], [0.777, 7.331, 13.638], [7.253, 4.573, 11.18], [6.441, 8.687, 13.104], [2.332, 6.799, 13.244], [0.461, 9.756, 5.297], [0.048, 8.732, 13.293], [0.999, 1.764, 8.559], [4.097, 5.016, 10.308], [2.16, 6.698, 7.386], [0.906, 7.397, 9.623], [5.766, 2.468, 10.73], [4.944, 6.432, 6.923], [1.363, 0.512, 5.906], [7.794, 2.598, 9.203], [8.209, 2.449, 11.813], [7.773, 0.113, 8.151], [3.177, 0.37, 9.676], [8.379, 9.39, 5.98], [9.267, 9.443, 19.629], [7.14, 9.61, 7.037], [4.124, 10.233, 6.787], [3.674, 7.267, 7.558], [3.594, 3.032, 12.041], [10.28, 2.947, 6.387], [1.463, 8.405, 10.762], [6.388, 7.131, 12.648], [7.654, 9.654, 13.542], [7.255, 3.034, 10.656], [8.24, 4.63, 13.861], [0.056, 8.493, 7.443], [9.87, 8.713, 5.99], [5.55, 0.982, 14.681], [0.116, 1.674, 12.059], [0.201, 8.964, 11.684], [10.443, 4.397, 19.247], [7.921, 6.76, 12.25], [9.021, 1.535, 14.15], [9.252, 5.818, 6.44], [8.962, 2.128, 6.925], [5.34, 7.072, 11.435], [8.315, 5.185, 12.276], [9.746, 4.379, 5.796], [3.961, 7.389, 9.154], [6.796, 8.162, 7.701], [7.65, 5.815, 6.845], [4.055, 0.388, 8.281], [0.745, 3.134, 7.703], [2.236, 9.592, 9.956], [5.206, 6.683, 23.173], [5.217, 4.144, 20.824], [8.776, 4.532, 18.026], [8.83, 0.82, 18.957], [5.205, 2.799, 24.646], [6.928, 6.685, 20.407], [3.455, 4.095, 24.276], [1.581, 8.132, 17.74], [1.706, 2.8, 24.648], [6.957, 9.346, 24.274], [10.456, 0.316, 22.888], [6.955, 2.846, 22.692], [3.276, 4.145, 18.755], [5.208, 8.052, 24.644], [5.205, 10.492, 24.698], [4.41, 9.696, 20.048], [3.454, 2.845, 22.691], [8.742, 8.13, 17.804], [3.456, 9.346, 24.274], [1.601, 9.016, 19.653], [6.953, 4.096, 24.276], [1.811, 5.444, 19.313], [7.106, 7.851, 18.922], [1.624, 6.841, 21.038], [3.456, 0.318, 22.884], [8.826, 1.845, 20.938], [8.704, 6.682, 23.174], [10.459, 8.096, 22.688], [10.407, 8.319, 16.521], [1.879, 4.147, 20.871], [10.456, 9.343, 24.275], [1.796, 1.661, 21.11], [3.457, 5.568, 22.887], [0.586, 3.771, 14.149], [6.868, 0.499, 19.432], [1.705, 6.682, 23.172], [3.314, 1.478, 18.818], [5.148, 1.611, 21.008], [0.25, 1.6, 18.969], [8.706, 8.051, 24.645], [8.705, 10.492, 24.703], [6.728, 2.975, 20.381], [0.054, 1.745, 16.252], [7.734, 3.774, 16.264], [10.456, 2.843, 22.694], [0.265, 2.835, 20.643], [10.432, 8.167, 20.597], [3.582, 2.987, 20.539], [3.078, 7.047, 18.926], [5.207, 1.432, 23.173], [3.457, 8.095, 22.689], [1.705, 5.241, 24.699], [5.205, 5.242, 24.701], [1.598, 4.723, 15.803], [1.705, 1.432, 23.176], [8.707, 2.801, 24.649], [10.31, 7.172, 18.811], [8.2, 2.719, 18.612], [8.702, 5.241, 24.702], [6.954, 5.568, 22.886], [2.482, 5.97, 14.712], [6.959, 8.096, 22.688], [1.705, 8.05, 24.643], [6.958, 0.32, 22.886], [1.706, 10.491, 24.701], [3.35, 8.084, 20.563], [10.454, 4.096, 24.278], [3.201, 8.224, 16.488], [5.051, 6.988, 21.035], [8.804, 6.936, 21.096], [8.708, 1.433, 23.177], [10.453, 5.568, 22.888], [5.889, 7.938, 15.795], [5.55, 2.516, 18.666], [1.555, 6.002, 17.317], [6.867, 5.464, 15.476], [4.38, 8.558, 15.254], [4.571, 3.391, 17.169], [0.725, 9.976, 14.1], [5.171, 5.087, 16.452], [1.693, 1.564, 17.579], [9.33, 3.215, 15.118], [0.574, 3.602, 12.16], [5.096, 10.272, 17.484], [10.319, 10.269, 15.822], [8.735, 10.178, 17.173], [10.205, 4.389, 16.501], [2.646, 3.029, 16.453], [8.292, 10.462, 12.278], [7.456, 4.915, 19.625], [6.943, 0.096, 14.677], [2.454, 7.657, 11.778], [8.11, 6.323, 16.902], [3.718, 7.776, 13.794], [5.095, 0.488, 19.016], [5.388, 1.504, 13.158], [2.464, 5.305, 12.462], [1.531, 10.18, 17.042]]}, "structure_after_r2SCAN": {"cell_angstrom": [10.5, 10.5, 30.0], "elements": "O O O O O O Si O O O O O Si Si O O Si O O Si O O Si Si O O O Si O Si Si O O O O O Si O O O Si O O Si Si Si O Si Si Si Si Si O O Si Si O O O O O Si O O Si O O O O O O O Hf O Hf Hf O Hf Hf Hf O Hf O O O O O O O Hf Hf O Hf Hf O O O O Hf O O O Hf O O O O Hf O O O O O Hf O O O Hf Hf Hf O Hf O O O Hf Hf O O O O O O O O O O Hf Hf O O O Hf O O O O Sn Mo Sn O O Sn Sn Sn O Sn O O O O O O O O O Mo O O O", "tags": "11011101000011110100001111110101011001101010001011111001111110011000000121112121222212212121211121221121211211122111211112222122112212222121112211111111111111111111111111", "positions_angstrom": [[9.779, 4.904, 11.699], [5.354, 2.052, 15.757], [5.738, 10.232, 6.41], [5.984, 6.013, 13.827], [8.985, 8.72, 14.02], [4.049, 0.53, 11.013], [6.43, 6.566, 7.638], [1.612, 3.872, 10.524], [1.25, 0.537, 7.523], [0.655, 1.933, 5.402], [3.642, 8.702, 6.848], [6.142, 5.999, 9.16], [4.666, 1.83, 11.744], [4.859, 6.368, 10.047], [10.042, 1.328, 9.203], [4.371, 10.262, 14.876], [0.728, 7.141, 8.039], [2.226, 1.663, 9.572], [9.621, 7.134, 5.492], [8.644, 1.46, 8.377], [10.139, 5.967, 7.796], [3.02, 0.403, 5.73], [3.002, 4.322, 11.214], [9.097, 1.282, 12.518], [0.779, 7.268, 13.635], [7.22, 4.503, 11.201], [6.436, 8.604, 13.101], [2.331, 6.746, 13.215], [0.461, 9.756, 5.297], [0.035, 8.662, 13.29], [0.999, 1.764, 8.559], [4.056, 4.984, 10.233], [2.16, 6.698, 7.386], [0.896, 7.366, 9.627], [5.743, 2.403, 10.708], [4.944, 6.432, 6.923], [1.363, 0.512, 5.906], [7.789, 2.59, 9.198], [8.161, 2.357, 11.807], [7.773, 0.113, 8.151], [3.164, 0.338, 9.668], [8.379, 9.39, 5.98], [9.289, 9.35, 19.614], [7.14, 9.61, 7.037], [4.124, 10.233, 6.787], [3.674, 7.267, 7.558], [3.582, 3.01, 11.998], [10.28, 2.947, 6.387], [1.456, 8.38, 10.756], [6.383, 7.043, 12.646], [7.655, 9.575, 13.526], [7.23, 2.976, 10.655], [8.267, 4.576, 13.855], [0.056, 8.493, 7.443], [9.87, 8.713, 5.99], [5.543, 0.914, 14.664], [0.099, 1.628, 12.037], [0.196, 8.916, 11.688], [10.504, 4.289, 19.205], [7.915, 6.69, 12.236], [9.019, 1.489, 14.136], [9.252, 5.818, 6.44], [8.962, 2.128, 6.925], [5.311, 6.978, 11.454], [8.307, 5.115, 12.268], [9.746, 4.379, 5.796], [3.961, 7.389, 9.154], [6.796, 8.162, 7.701], [7.65, 5.815, 6.845], [4.055, 0.388, 8.281], [0.745, 3.134, 7.703], [2.219, 9.559, 9.93], [5.245, 6.646, 23.177], [5.296, 4.092, 20.801], [8.822, 4.434, 18.013], [8.861, 0.728, 18.936], [5.244, 2.762, 24.65], [6.963, 6.547, 20.423], [3.495, 4.058, 24.28], [1.633, 8.057, 17.743], [1.745, 2.763, 24.652], [6.996, 9.309, 24.278], [10.495, 0.28, 22.892], [6.995, 2.809, 22.696], [3.316, 4.076, 18.751], [5.248, 8.014, 24.648], [5.245, 10.455, 24.702], [4.435, 9.635, 20.02], [3.493, 2.808, 22.695], [8.787, 8.033, 17.82], [3.495, 9.309, 24.278], [1.63, 8.953, 19.644], [6.993, 4.059, 24.28], [1.84, 5.374, 19.305], [7.159, 7.698, 18.935], [1.661, 6.784, 21.041], [3.495, 0.281, 22.888], [8.858, 1.81, 20.933], [8.743, 6.645, 23.178], [10.498, 8.059, 22.692], [10.45, 8.25, 16.532], [1.916, 4.101, 20.873], [10.495, 9.306, 24.279], [1.84, 1.613, 21.105], [3.496, 5.531, 22.891], [0.612, 3.696, 14.123], [6.903, 0.492, 19.484], [1.745, 6.645, 23.176], [3.368, 1.417, 18.787], [5.168, 1.561, 21.01], [0.292, 1.503, 18.981], [8.746, 8.014, 24.649], [8.745, 10.455, 24.707], [6.797, 2.871, 20.368], [0.074, 1.659, 16.253], [7.765, 3.695, 16.244], [10.496, 2.806, 22.698], [0.308, 2.77, 20.644], [10.47, 8.091, 20.598], [3.638, 2.956, 20.555], [3.107, 6.977, 18.933], [5.246, 1.395, 23.177], [3.496, 8.058, 22.693], [1.745, 5.204, 24.703], [5.245, 5.205, 24.705], [1.636, 4.657, 15.79], [1.745, 1.395, 23.18], [8.746, 2.764, 24.653], [10.358, 7.079, 18.816], [8.26, 2.618, 18.558], [8.741, 5.204, 24.706], [6.994, 5.531, 22.89], [2.512, 5.864, 14.649], [6.999, 8.059, 22.692], [1.745, 8.013, 24.647], [6.998, 0.283, 22.89], [1.746, 10.454, 24.705], [3.4, 8.019, 20.569], [10.494, 4.059, 24.282], [3.252, 8.148, 16.488], [5.092, 6.946, 21.036], [8.835, 6.869, 21.1], [8.747, 1.396, 23.181], [10.493, 5.531, 22.892], [5.926, 7.825, 15.763], [5.601, 2.451, 18.647], [1.612, 5.933, 17.292], [6.895, 5.394, 15.476], [4.418, 8.467, 15.237], [4.59, 3.306, 17.171], [0.7, 9.913, 14.098], [5.226, 4.996, 16.473], [1.715, 1.495, 17.579], [9.362, 3.155, 15.099], [0.573, 3.545, 12.137], [5.197, 10.21, 17.483], [10.358, 10.189, 15.842], [8.757, 10.092, 17.167], [10.244, 4.322, 16.474], [2.664, 2.952, 16.459], [8.312, 10.381, 12.274], [7.554, 4.791, 19.641], [6.942, 0.041, 14.639], [2.453, 7.64, 11.773], [8.154, 6.242, 16.888], [3.715, 7.709, 13.789], [5.13, 0.436, 19.005], [5.342, 1.458, 13.153], [2.432, 5.281, 12.381], [1.586, 10.119, 17.026]]}, "run_times": ["melt and quench of 2 cells with the learned potential PET-MAD, 64 runs (170 atoms): 3,435 to 5,877 s each on 4 vCPUs (AMD EPYC, Intel Xeon).", "r²SCAN relaxation, 128 runs (170 atoms): 149 to 1,060 s each on 16 vCPUs (AMD EPYC, Intel Xeon).", "HSE06 single point, 3 runs (170 atoms): 478 to 799 s each on 16 vCPUs (AMD EPYC, Intel Xeon)."]}